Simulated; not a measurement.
{"formula": "Sc2NiB6", "space_group": "Pbam", "property": "optical response and colour of a metal", "method": {"name": "r²SCAN", "program": "dft", "known_error": "In our tests on 21 metals, its reflectance near 633 nm missed the measured one by 4 percentage points in the median, but by 19 to 28 in copper, TiN and AuAl₂, and in an earlier test by 38 in VN."}, "notes": ["The spectrum is that of independent particles, without local fields or spin–orbit coupling. The free electrons' damping isn't calculated, but taken as 0.1 eV. The transitions between bands are smeared by 0.1 eV, and their lifetimes, which would smooth peaks and dips, are left out.", "A reflectance is a flat surface's at normal incidence, and the colour is that of its mirror reflection in daylight. They and ε are means over polarisations. The film is free-standing and has that mean ε, and the sunlight is AM1.5G. The sphere is far smaller than the wavelength, and a value for a range is a mean over photon energy.", "The lowest plasmon is taken as the first energy at which ε₁ rises through zero with an ε₂ under 2, or under 5 if that zero is sharp. The strongest peak of energy loss can lie far higher. Over 8 eV ε₁ often grazes zero, so the plasmon can be many eV wide, and another zero could have counted. Its energy hasn't been tested against measurement."], "structure": {"cell": {"a": 8.831, "b": 11.125, "c": 3.353}, "sites": [["Sc", "4g", 0.0555, 0.1291, 0], ["Sc", "4g", 0.1765, 0.4152, 0], ["Ni", "4g", 0.1431, 0.6816, 0], ["B", "4h", 0.0162, 0.2886, 0.5], ["B", "4h", 0.0536, 0.5646, 0.5], ["B", "4h", 0.1024, 0.9729, 0.5], ["B", "4h", 0.135, 0.8189, 0.5], ["B", "4h", 0.203, 0.239, 0.5], ["B", "4h", 0.2499, 0.0804, 0.5]], "relaxed_in": "r²SCAN", "starting_structure": "a calculated one from the Open Quantum Materials Database"}, "values": {"unscreened_plasma_energy_of_free_electrons_eV": 2.75, "least_unscreened_plasma_energy_over_polarisations_eV": 2.03, "polarisation_of_plasmon_and_onset": "along c", "lowest_plasmon_eV": 20.36, "interband_onset_eV": null, "reflectance_percent": {"450 nm": 43, "550 nm": 44, "633 nm": 45, "650 nm": 45}, "permittivity_at_633_nm": {"ε1": 3.8, "ε2": 15}, "interband_ε2": {"0.5 eV": 78, "0.75 eV": 38, "1 eV": 20, "1.25 eV": 18, "1.5 eV": 16, "2 eV": 14, "3 eV": 12, "5 eV": 7.7}, "colour_CIELAB": {"L*": 72, "a*": -1, "b*": 1, "C*": 2}, "sunlight_absorbed_by_an_opaque_piece_percent": 50, "daylight_through_a_10_nm_film_percent": 31, "width_of_hyperbolic_range_eV": 0.0, "absorption_of_a_small_sphere_in_water_um2_per_um3": {"400 to 700 nm": 15, "700 to 1350 nm": 7.5}, "mean_interband_ε2_from_800_to_2500_nm": 29}, "ground_state": {"method": "r²SCAN", "program": "dft", "energy_above_hull_meV_per_atom": 0, "magnetic_order": "none"}, "notes_on_the_results": {"notes": ["The free electrons' plasma energy is 2.75 eV (2.0 along a, 2.3 along b and 3.7 along c). The plasmon is given for light polarised along c, where the crystal conducts best. That polarisation's ε₁ first rises through zero at 1.58 eV, but with an ε₂ of 15 that is too damped to count as a plasmon. The lowest zero that is sharp, or has little loss, is the plasmon at 20.36 eV.", "For light polarised along c, the ε₂ of the transitions between bands is already over 1 at 0.3 eV, the lowest energy that is looked at, so no onset is given. A clear window, in which it stays under 1 just above the plasmon, is looked for only where the plasmon lies under 5 eV.", "At 633 nm, by axis, ε is 5.5 + 11i along a, 3.6 + 18i along b and 2.3 + 16i along c. Depending on the polarisation, it reflects 38% along a, 49% along b and 47% along c, a contrast of 11 points.", "The absorption of a small sphere of it in water has no strong, clear peak between 0.5 and 5 eV, but rises to 53 μm² per μm³ by 5 eV. The sphere's plasmon needs ε₁ near −3.5 and a small ε₂.", "From 3.96 eV to 4.51 eV, ε₁ is negative for one polarisation and positive for another, and that is the widest of several such stretches. But to count as hyperbolic it has to be larger in size than ε₂ in both, and no such range is 0.05 eV wide. Within that stretch it comes nearest at 4.12 eV, where ε is 2.5 + 9.3i along a, 1.4 + 9.2i along b and −0.91 + 9.9i along c."]}, "run_times": {"this_property": ["r²SCAN single point with independent-particle optics (36 atoms, 180 k-points, 90-point k-mesh for the optics, 293 bands, k·p interpolation between the k-points): 76 s on 16 vCPUs (AMD EPYC)."]}}